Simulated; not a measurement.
{"formula": "Y3IrSn3", "space_group": "C2/m", "property": "Mössbauer parameters", "of": {"nucleus": "193Ir"}, "method": {"name": "r²SCAN", "program": "dft", "known_error": "These runs use's own PAW data, which differ from the ground state's."}, "notes": ["Spin–orbit coupling is left out, which can move the gradients at and beside Ir and Sn. In our tests it moved some heavy elements' by next to nothing, and Bi's in Bi₂Se₃ by over half."], "structure": {"cell": {"a": 11.084, "b": 4.475, "c": 14.956, "beta": 109.23}, "sites": [["Y", "4i", 0.02, 0, 0.3802], ["Y", "4i", 0.0994, 0, 0.9226], ["Y", "4i", 0.2368, 0, 0.2423], ["Ir", "4i", 0.2554, 0, 0.618], ["Sn", "4i", 0.3514, 0, 0.4664], ["Sn", "4i", 0.3739, 0, 0.9235], ["Sn", "4i", 0.4793, 0, 0.766]], "relaxed_in": "r²SCAN", "starting_structure": "a calculated one from the Alexandria database"}, "values": {"sites": {"Ir": {"isomer_shift_mm_per_s": 0.23, "quadrupole_splitting_mm_per_s": 2.69, "Vzz_1e21_V_per_m2": 16.3, "asymmetry": 0.66, "Vzz_axis": "towards a neighbouring Sn"}}}, "ground_state": {"method": "r²SCAN", "program": "dft", "energy_above_hull_meV_per_atom": 20, "magnetic_order": "none"}, "notes_on_the_results": {"notes": ["The parameters are for atoms at rest. Velocities are for the γ ray of 73 keV. The splitting has the sign of eQVzz, for the ground level's tabulated quadrupole moment Q of +751 mb (Stone, IAEA, INDC(NDS)-0833, 2021).", "By Löwdin's projections in the DFT code, Ir's d orbitals hold 8.18 electrons, and dxy + dx²−y² − (dxz + dyz)/2 − dz² is −0.02, with z along the axis of Vzz. These counts move charge from anions to cations, so they compare only between sites with like neighbours, and to about 0.03 electron. A positive imbalance makes Vzz more positive, but uneven p orbitals, which aren't counted, often outweigh it.", "The isomer shift is against Ir metal, from the density at the nucleus by a straight line that is fitted to the measured shifts of 7 sites. So few sites make the known error itself unsure, and five of them are complex ions, which we calculated in salts of our own choice."]}, "run_times": {"this_property": ["r²SCAN single point with electric field gradients (14 atoms, 576 k-points): 63 s on 16 vCPUs (Intel Xeon).", "r²SCAN single point with electric field gradients on a coarser k-mesh as a check (14 atoms, 288 k-points): 3.4 min on 4 vCPUs (Intel Xeon).", "r²SCAN single point (14 atoms, 288 k-points): 26 s on 16 vCPUs (AMD EPYC).", "Together these used 37 vCPU-minutes."]}}